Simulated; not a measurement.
{"formula": "C7H6N4NiS2", "space_group": "P2_1/c", "property": "effective masses", "method": {"name": "r²SCAN+rVV10 without spin–orbit coupling or phonons, as the bare bands' conductivity masses, averaged over each edge's carriers at 300 K", "program": "The DFT code and BoltzTraP2 26.3.1"}, "notes": ["The layers lie in the ab plane.", "A carrier's mass is the harmonic mean over directions.", "The distance to the next band is the least at one k-point, among the states within 0.1 eV of the edge.", "The moments are held in their order, which a real crystal may have lost at 300 K. Another order, even of nearly the same energy, can halve or double a heavy mass.", "Values are capped at 50 mₑ. A heavier mass is only rough, and the interpolation's noise can make it far too light.", "Coordinates of k are in the reciprocal axes of the conventional cell.", "The remaining notes are on the crystal's structure and ground state.", "Without a U, the gap in r²SCAN+rVV10 of a compound with moments on an open d shell can be several times too narrow.", "r²SCAN+rVV10 can choose the wrong magnetic order, or give one to a crystal that really has none."], "caution": "Some of these results are doubtful; see the notes after them.", "values": {"electron_mass_mₑ": 39, "electron_masses_by_direction_mₑ": {"along b": 13, "at 3° from a": "over 50", "at 3° from the normal to the ab plane": "over 50"}, "electron_mass_within_layers_mₑ": 26, "electron_density_of_states_mass_mₑ": 11, "effective_density_of_conduction_states_at_300_K_per_cm3": 9e+20, "conduction_bottom_at": "zone-boundary point k = (0, 0.5, 0.5)", "distance_to_the_next_conduction_band_of_its_spin_eV": 0.08, "hole_mass_mₑ": 5.0, "hole_masses_by_direction_mₑ": {"along b": 1.7, "at 3° from the normal to the ab plane": "over 50", "at 3° from a": "over 50"}, "hole_mass_within_layers_mₑ": 3.4, "hole_density_of_states_mass_mₑ": 5.4, "effective_density_of_valence_states_at_300_K_per_cm3": 3.1e+20, "valence_top_at": "zone-boundary point k = (0.5, 0, −0.5)", "distance_to_the_next_valence_band_of_its_spin_eV": 0.04}, "structure": {"cell": {"a": 14.101, "b": 5.58, "c": 13.615, "beta": 101.85}, "sites": [["Ni", "2a", 0, 0, 0], ["Ni", "2b", 0.5, 0, 0], ["C", "4e", 0.0043, 0.0149, 0.6116], ["C", "4e", 0.1876, 0.5418, 0.4318], ["C", "4e", 0.203, 0.195, 0.1876], ["C", "4e", 0.2263, 0.104, 0.0924], ["C", "4e", 0.2841, 0.5446, 0.4256], ["C", "4e", 0.3239, 0.0991, 0.0849], ["C", "4e", 0.473, 0.5129, 0.884], ["N", "4e", 0.0042, 0.7084, 0.9218], ["N", "4e", 0.1577, 0.0299, 0.0146], ["N", "4e", 0.3529, 0.0251, 0.0032], ["N", "4e", 0.4728, 0.7085, 0.915], ["H", "4e", 0.1325, 0.6002, 0.369], ["H", "4e", 0.1402, 0.1073, 0.2061], ["H", "4e", 0.187, 0.113, 0.6811], ["H", "4e", 0.2657, 0.1715, 0.2488], ["H", "4e", 0.3073, 0.6045, 0.3588], ["H", "4e", 0.3794, 0.1554, 0.148], ["S", "4e", 0.0192, 0.7465, 0.6591], ["S", "4e", 0.474, 0.2599, 0.341]], "relaxed_in": "r²SCAN+rVV10", "starting_structure": "a measured one from the Crystallography Open Database"}, "ground_state": {"method": "r²SCAN+rVV10", "program": "dft", "energy_above_hull_meV_per_atom": 245, "magnetic_order": "antiferromagnetic"}, "notes_on_the_results": {"notes": ["Electrons, whose edge lies at the zone-boundary point k = (0, 0.5, 0.5): 13.4 mₑ along b, 430 at 3° from a and 1500 at 3° from the normal to the ab plane, with a harmonic mean of 38.7. Within the layers the mass runs from 13.4 mₑ along b to 430 along a, with a harmonic mean of 26.0, or 21.1 with the heavier counted as 50. Their density-of-states mass, with all bands and valleys, is 10.8 mₑ. At the edge's own wavevector, the next band of its spin lies 0.09 eV higher. Among the states within 0.1 eV of the edge, that vertical distance falls to about 0.08 eV.", "Holes, whose edge lies at the zone-boundary point k = (0.5, 0, −0.5): 1.70 mₑ along b, 150 at 3° from the normal to the ab plane and 810 at 3° from a, with a harmonic mean of 5.03. Within the layers the mass runs from 1.70 mₑ along b to 810 along a, with a harmonic mean of 3.39, or 3.29 with the heavier counted as 50. Their density-of-states mass, with all bands and valleys, is 5.38 mₑ. At the edge's own wavevector, the next band of its spin lies 0.05 eV lower. Among the states within 0.1 eV of the edge, that vertical distance falls to about 0.04 eV.", "HSE06 puts the conduction bottom at zone-boundary point k = (0, 0.5, 0), so the electrons' masses may differ from these."], "on_the_method": {"known_error": "We have no test on magnets or on bands as narrow as its electrons' and holes', whose masses depend strongly on the functional, and whose real carriers often hop as small polarons."}}, "run_times": {"this_property": ["r²SCAN+rVV10 single point with band energies, 5 runs (80 atoms, 48 k-points, spin-polarised): from 51 s (bands at 1 k-point) to 4.5 min (bands at 320 k-points) on 16 vCPUs (AMD EPYC), summing to 13 min.", "BoltzTraP2, band interpolation and Boltzmann transport (80 atoms, 24 bands, 178 irreducible k-points): 4 s on 4 vCPUs (AMD EPYC).", "Together these used 3.5 vCPU-hours."]}}